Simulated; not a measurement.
{"formula": "PdSeF6", "space_group": "R-3", "property": "altermagnetism and spin splitting", "method": {"name": "r²SCAN", "program": "dft", "known_error": "Its classing of a given order agreed with a second analysis for all 137 antiferromagnets in our tests, so it is as sure as the calculated order and structure."}, "notes": ["The remaining notes are on the crystal's structure and ground state.", "r²SCAN can choose the wrong magnetic order, or give one to a crystal that really has none."], "caution": "The crystal's structure or ground state is in some doubt; see the notes after the results.", "structure": {"cell": {"a": 5.18, "c": 14.426}, "sites": [["Pd", "3a", 0, 0, 0], ["Se", "3b", 0, 0, 0.5], ["F", "18f", 0.0135, 0.3106, 0.5782]], "relaxed_in": "r²SCAN", "starting_structure": "a calculated one from the Alexandria database"}, "values": {"is_altermagnet": false, "largest_spin_moment_within_a_sphere_μB": 1.39}, "ground_state": {"method": "r²SCAN", "program": "dft", "energy_above_hull_meV_per_atom": 121, "magnetic_order": "antiferromagnetic"}, "notes_on_the_results": {"notes": ["In the calculated order, spins are opposed in 2/3 of the Pd–Pd pairs at 5.18 Å and in 1/3 at 5.66 Å. The real crystal's pattern can be another.", "It isn't an altermagnet, since a translation takes one spin's atoms to the other's, which makes the two spins' bands the same at every k-point. None of the orders that were searched is one.", "The remaining notes are on the crystal's structure and ground state.", "In its magnetic order, a distortion strains the crystal by up to 0.3%, which is averaged out in the structure that is given.", "Without a U, the gap in r²SCAN of a compound with moments on an open d shell can be several times too narrow."]}}